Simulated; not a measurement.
{"formula": "UNb2O6", "space_group": "C2/m", "property": "effective masses", "method": {"name": "r²SCAN+U without spin–orbit coupling or phonons, as the bare bands' conductivity masses, averaged over each edge's carriers at 300 K", "program": "The DFT code and BoltzTraP2 26.3.1"}, "notes": ["A carrier's mass is the harmonic mean over directions.", "The distance to the next band is the least at one k-point, among the states within 0.1 eV of the edge.", "The moments are held in their order, which a real crystal may have lost at 300 K. Another order, even of nearly the same energy, can halve or double a heavy mass.", "Values are capped at 50 mₑ. A heavier mass is only rough, and the interpolation's noise can make it far too light.", "These masses can depend strongly on the U, and with the same U two codes differed by a quarter in one of our tests. Real carriers in such a crystal may hop as small polarons, which are left out.", "In reality an actinide's 5f bands are much changed by spin–orbit coupling and by correlation, which are left out, so the figures for any edge that is made of them are only a rough guide.", "The remaining notes are on the crystal's structure and ground state.", "The ground state's moments on uranium are the spins alone, without the orbital moments that spin–orbit coupling brings. The real moments on uranium, and their order, may be quite different, or they may vanish.", "An order of f orbitals can distort a crystal far more here than it really does.", "In our tests on UO₂, CeO₂ and CeF₃, the gap in r²SCAN+U was about 1 to 3 eV too narrow (against the measured gaps in Chen and Kaltsoyannis, J. Phys. Chem. C 126, 11426, 2022; Lukens et al., Chemical Science, 2023; and Itoh et al., Journal of Luminescence, 2009).", "r²SCAN+U can choose the wrong magnetic order, or give one to a crystal that really has none."], "caution": "Some of these results are doubtful; see the notes after them.", "values": {"electron_mass_mₑ": 6.1, "electron_masses_by_direction_mₑ": {"along c": 3.1, "normal to the bc plane": 10, "along b": 13}, "electron_density_of_states_mass_mₑ": 14, "effective_density_of_conduction_states_at_300_K_per_cm3": 1.3e+21, "distance_to_the_next_conduction_band_of_its_spin_eV": 0.04, "hole_mass_mₑ": 5.8, "hole_masses_by_direction_mₑ": {"along b": 2.6, "at 5° from a": 8.9, "at 5° from the normal to the ab plane": "over 50"}, "hole_density_of_states_mass_mₑ": 12, "effective_density_of_valence_states_at_300_K_per_cm3": 1e+21, "distance_to_the_next_valence_band_of_its_spin_eV": 0.02}, "structure": {"cell": {"a": 5.279, "b": 8.89, "c": 5.081, "beta": 91.86}, "sites": [["U", "2a", 0, 0, 0], ["Nb", "4h", 0, 0.3503, 0.5], ["O", "4i", 0.3398, 0, 0.7523], ["O", "8j", 0.1873, 0.1753, 0.2822]], "relaxed_in": "r²SCAN+U (U = 1 eV on uranium)", "starting_structure": "a guess, made by putting other elements into another crystal's structure, and relaxing or resizing it with learned potentials"}, "ground_state": {"method": "r²SCAN+U", "program": "dft", "energy_above_hull_meV_per_atom": 43, "magnetic_order": "antiferromagnetic"}, "notes_on_the_results": {"notes": ["Holes: 2.57 mₑ along b, 8.89 at 5° from a and 56 at 5° from the normal to the ab plane, with a harmonic mean of 5.78. Their density-of-states mass, with all bands and valleys, is 12.0 mₑ. At the edge's own wavevector, the next band of its spin lies 0.15 eV lower. Among the states within 0.1 eV of the edge, that vertical distance falls to about 0.02 eV.", "HSE06 puts a band edge in another valley, so the masses may differ from these.", "The gap of these bands, 1.07 eV, is well under HSE06's, 1.86, so their edges may be other states than the real ones, or have other shapes.", "The magnetic cell is twice as large as the crystal's primitive cell. That folds the bands, so the next band can be the same one, brought from another wavevector.", "The remaining notes are on the crystal's structure and ground state.", "The crystal's relaxation began in space group P-31m with 9 atoms in the primitive cell, and didn't keep that symmetry."], "on_the_method": {"known_error": "We have no test on magnets or on bands as narrow as its electrons' and holes', whose masses depend strongly on the functional and the U, and whose real carriers often hop as small polarons."}}, "run_times": {"this_property": ["r²SCAN+U single point with band energies, 6 runs (18 atoms, 180 k-points, spin-polarised): from 32 s (bands at 2 k-points) to 1.9 min (bands at 320 k-points) on 16 vCPUs (Intel Xeon), summing to 8.2 min.", "BoltzTraP2, band interpolation and Boltzmann transport (18 atoms, 14 bands, 604 irreducible k-points): 17 s on 4 vCPUs (Intel Xeon).", "Together these used 2.2 vCPU-hours."]}}